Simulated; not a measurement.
{"formula": "AgAsSe2", "space_group": "R-3m", "property": "phonon spectrum", "method": {"name": "harmonic phonons by finite displacements in r²SCAN", "program": "Our DFT code for the forces and phonopy 4.13 for the interpolation, with our own scripts for the force constants and sums", "known_error": "In our tests of r²SCAN, 11 of 136 crystals with a measured structure had an imaginary mode, and in 7 crystals whose lowest mode was at 20i to 73i cm⁻¹, VASP's lay within 9 cm⁻¹ of it."}, "notes": ["The force constants are from frozen waves at 8 distinct wavevectors, on a superlattice that is at least 15 Å across.", "The zone's boundary is listed only where a wave doubles the cell.", "The dispersion's lines are in the reciprocal axes of the conventional cell, and run from Γ up to the wave that doubles the primitive cell. A point with * is interpolated, which is least sure for the lowest branches, and can make a real mode imaginary. Without the LO–TO splitting, its longitudinal modes may be too low at ζ = 0, and any interpolated point is less sure.", "A negative frequency is an imaginary one.", "Wavevectors q are in the reciprocal axes of the conventional cell.", "The remaining notes are on the crystal's structure and ground state.", "A real form can lie above another if it is made at high pressure or temperature. DFT can also misrank two forms, as r²SCAN puts rutile above anatase, and hcp Co above bcc.", "r²SCAN puts Cu's and Ag's filled d levels too high, so such a compound's gap is typically 0.6 to 1.1 eV too narrow, and can close."], "caution": "Some of these results are doubtful; see the notes after them.", "structure": {"cell": {"a": 3.893, "c": 19.609}, "sites": [["Ag", "3a", 0, 0, 0], ["As", "3b", 0, 0, 0.5], ["Se", "6c", 0, 0, 0.2455]], "relaxed_in": "r²SCAN", "starting_structure": "a measured one from the Crystallography Open Database"}, "values": {"has_imaginary_modes": true, "most_imaginary_frequency_cm-1": -95, "most_imaginary_at": "q = (0, 1/4, 1/2)", "highest_frequency_cm-1": 216, "optical_frequencies_at_gamma_cm-1": [-14, -14, 83, 83, 86, 134, 134, 164, 201], "frequencies_at_zone_boundary_cm-1": {"q = (0, 0, 3/2)": [-94, -94, 53, 53, 60, 60, 82, 82, 141, 141, 162, 216], "q = (1/2, 0, 1/2)": [-89, -10, 61, 69, 73, 84, 97, 110, 139, 141, 160, 174], "q = (0, 1/2, 1)": [26, 50, 51, 59, 78, 100, 104, 119, 121, 125, 160, 192]}, "dispersion_cm-1": {"(ζ, 0, 0)": {"ζ = 0": [-14, -14, 0, 0, 0, 83, 83, 86, 134, 134, 164, 201], "ζ = 3/8*": [-92, 53, 61, 62, 82, 83, 95, 116, 122, 141, 154, 197], "ζ = 3/4": [-44, 34, 40, 55, 80, 91, 109, 113, 130, 148, 158, 175], "ζ = 9/8*": [-91, 33, 53, 60, 63, 69, 81, 107, 127, 140, 158, 200], "ζ = 3/2": [26, 50, 51, 59, 78, 100, 104, 119, 121, 125, 160, 192]}, "(ζ, ζ, 0)": {"ζ = 0": [-14, -14, 0, 0, 0, 83, 83, 86, 134, 134, 164, 201], "ζ = 1/8*": [-79, 36, 52, 65, 69, 86, 88, 107, 136, 155, 164, 167], "ζ = 1/6*": [-67, 43, 63, 63, 73, 91, 98, 118, 134, 145, 149, 179], "ζ = 1/4": [25, 53, 59, 66, 90, 113, 115, 118, 124, 134, 141, 165], "ζ = 1/3*": [-79, 58, 63, 65, 88, 100, 108, 122, 126, 144, 152, 153], "ζ = 1/2": [26, 50, 51, 59, 78, 100, 104, 119, 121, 125, 160, 192]}, "(0, 0, ζ)": {"ζ = 0": [-14, -14, 0, 0, 0, 83, 83, 86, 134, 134, 164, 201], "ζ = 3/8*": [-40, -40, 14, 14, 25, 81, 81, 88, 136, 136, 163, 204], "ζ = 3/4*": [-69, -69, 29, 29, 48, 76, 76, 92, 139, 139, 161, 210], "ζ = 9/8*": [-88, -88, 43, 43, 68, 68, 68, 90, 141, 141, 161, 215], "ζ = 3/2": [-94, -94, 53, 53, 60, 60, 82, 82, 141, 141, 162, 216]}}, "density_of_states": {"bin_width_cm-1": 20, "percent_of_modes": [1, 3, 14, 15, 11, 12, 12, 14, 4, 4, 0], "percent_imaginary": 8.6}, "mean_frequency_cm-1": null, "zero_point_energy_meV_per_atom": null, "vibrational_entropy_J_per_K_mol_atoms": null, "isochoric_heat_capacity_J_per_K_mol_atoms": null}, "ground_state": {"method": "r²SCAN", "program": "our DFT code", "energy_above_hull_meV_per_atom": 69, "magnetic_order": "none"}, "notes_on_the_results": {"notes": ["With so small a gap the electrons are smeared by 0.15 eV, as a metal's are, which can put some of them across it.", "The band gap in r²SCAN is too small for Born charges, so the LO–TO splitting is left out near Γ, and the top of each band of modes may be too low. So may the highest frequency, and any gap between the bands may be too wide or not be real.", "There are imaginary modes at 6 of the 8 wavevectors that were calculated. The lowest calculated mode is 95i cm⁻¹ at q = (0, 1/4, 1/2). It has 58% of its kinetic energy on Se and 41% on As, and moves the atoms mostly perpendicular to c. As moves furthest. So the crystal would distort at 0 K, unless zero-point motion prevents it. Heat can make such a structure stable, which harmonic phonons can't show.", "The sums over the modes don't count as values, since they need every mode to be real. With every imaginary mode, which is 8.6% of all, taken as a real one of the same size, the sums over the zone give a mean frequency of 99 cm⁻¹, a zero-point energy of 18.4 meV per atom, and at 298 K an entropy of 46.7 and a heat capacity of 24.4 J/(K·mol of atoms).", "The remaining notes are on the crystal's structure and ground state.", "The crystal lies 69 meV per atom above another structure of this formula, one built by analogy with a form of AgAsS₂, in space group R-3."]}, "run_times": {"this_property": ["Our DFT code, r²SCAN single point (4 atoms, 2,048 k-points): 17 s on 4 vCPUs (AMD EPYC).", "Our DFT code, r²SCAN single point, 33 runs: from 24 s (4 atoms, 2,048 k-points) to 4.2 min (16 atoms, 512 k-points) on 16 vCPUs, summing to 56 min.", "phonopy, phonon spectrum and thermal properties from given force constants (4 atoms): 2 s on 4 vCPUs (AMD EPYC).", "phonopy, phonon density of states from given force constants (4 atoms): 2 s on 4 vCPUs (AMD EPYC).", "phonopy, phonon dispersion from given force constants (4 atoms): 1 s on 4 vCPUs (AMD EPYC).", "Together these used 15 vCPU-hours."]}}